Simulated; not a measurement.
{"step": "CH3OH* → CH3O* + H*", "covered_by": "acac*, 3 in the cell, or 1.6 a nm²", "abbreviations": {"acac": "acetylacetonate, C5H7O2"}, "face": "Ir(211)", "about": "Part of a network of reactions for the thermal atomic layer deposition of Ir on itself. The slab was cut from the crystal at rev-vdW-DF2's lattice (a = 3.859 Å), and is 8.5 Å thick, with its lowest 50% of atoms held. It has (111) terraces three atoms wide, between (100) steps. In rev-vdW-DF2's tests of this slab with Cl, CO and an adatom, a finer k-mesh than the energies' moved an energy of adsorption by up to 0.008 eV (0.4%), a wider cell (where the site was the same) by 0.009 eV (0.5%), and more held layers by 0.02 eV (1.2%), where the percentages are of those energies' mean size.", "method": "Plane-wave PAW DFT in our DFT code. rev-vdW-DF2 made the structures and vibrations, from starts that learned potentials proposed, and r²SCAN+rVV10, optB88-vdW and RPBE are single points on those structures. optB88-vdW is close kin to rev-vdW-DF2, so their agreement shows little. RPBE has no dispersion, so it binds large fragments too weakly, to the slab and to each other. A star marks what is adsorbed. Energies are electronic, with no zero-point energy unless they say so. PET-MAD ran with D3 dispersion. The slab is Ir120, with its lowest 60 atoms held, in a cell of 1.82 nm² by 27.5 Å, with a dipole correction. Its k-mesh is 2×2 shifted for structures and 2×2 shifted for energies, which are extrapolated from a Gaussian smearing of 0.2 eV. Each energy had a search for lower electronic states. rev-vdW-DF2's also tested for a magnet, and the other methods have spin only where it found one. In a bond or a structure the slab's atoms are marked (s) and the layer's (l), and z is from the slab's highest atom under the layer alone. Atoms count as bonded within 1.22 times the sum of their covalent radii plus 0.1 Å, and hollows of different stacking aren't told apart. Wavenumbers are with the slab held still, so by the reduced mass the stretch of a bond to one of its atoms is too low, by up to about half where that atom is much the lighter. The layer is held still too, so the stretch of a heavy atom's bond to one of its light atoms can be several times too low. The layer's copies are spectators, and whatever the equation names is added to them. Every structure has that same count, which stay whole on the slab but are arranged anew, and its energy is taken against the layer alone, as its own search arranged it, which needn't be the lowest way. What is added can squeeze the spectators into the rest of a small cell, which can cost more than on a wide face at this coverage. Only a metal atom that is added, bare or in a complex, may bond to spectators, and not if one of its ligands is their like. Any other bond to one counts as another species, and so as another step. Whether such a layer would form, or last at a process's temperature, isn't tested here. Each reactant and product is at its lowest found, in a cell of its own with the whole layer.", "the_layer_alone_in_rev-vdW-DF2": {"copies_by_their_bonds": {"C to 1 Ir (×2); O to 1 Ir (×2)": 2, "C to 1 Ir (×3); O to 1 Ir (×2)": 1}}, "search": "The learned potential PET-MAD began 18 scans and 40 guesses with the bonds half made, tried tops in 64 further arrangements of the spectators, and refined the lowest. DFT tried 3 of its lowest paths, and a lower one may exist. Moves between sites, of the spectators too, are taken to be faster than the step.", "known_errors": ["Against 15 barriers of small molecules on Ru, Rh, Ir and NiAl, derived from measurements (three are those of functionals that match molecular beams, one of them RPBE), the mean absolute error was 0.41 eV (46% of the mean size) in rev-vdW-DF2, 0.50 (55%) in r²SCAN+rVV10, 0.35 (39%) in optB88-vdW and 0.16 (18%) in RPBE. On average rev-vdW-DF2 put the 7 from the gas 0.56 eV (77%) too low, the 5 splittings on the surface 0.29 eV (31%) too low and the 3 recombinations 0.28 eV (22%) too high. In rev-vdW-DF2, 29 differences between them of over 0.2 eV (0.87 on average) were 58% off, and 86% had the right sign. So rev-vdW-DF2 missed our pass mark (0.2 eV and 25%, with differences under 50% off and 85% right in sign). RPBE met it. Trends between faces are barely tested. No measured case had a halogen, a precursor or a large ligand, or was on Mo or a silicide.", "That check is of clean faces. Among spectators only two values were checked, water's binding among O on Ru and CO's barrier to burning among O on Rh (with 0.44 of a layer, against the measured 0.5), and the mean absolute error was 0.18 eV (20% of the mean size) in rev-vdW-DF2, 0.33 (37%) in r²SCAN+rVV10, 0.18 (21%) in optB88-vdW and 0.27 (30%) in RPBE. These are too few for a pass.", "A lower arrangement may exist. A fragment that is no step's reactant has seldom had such a start.", "Of 161 random states and tops on covered faces, a search twice as long from another seed found one lower by over 0.1 eV for 29 (18%), by 1.12 eV at most, and only a higher one for 25. It found one for 1 of the 2 that had none.", "In 14 random cases with no spin in the narrower cells, VASP's r²SCAN+rVV10 gave the saddles' heights over their two ends within 0.008 eV of this program's on average (1.0% of their mean size), and 0.04 eV at worst."], "outcome": "The top is a saddle that was converged on DFT's forces, with a negative curvature along its mode. DFT relaxations from its two sides gave the structures before and after it. Those could stop at 0.05 eV/Å, so either may be a shelf and no true minimum.", "top_above_the_reactants_eV": {"covered": {"rev-vdW-DF2": 0.89, "r²SCAN+rVV10": 0.99, "optB88-vdW": 0.9, "RPBE": 0.58, "range": "0.41 eV, 49% of their mean size (0.10 eV without RPBE)"}, "clean": {"rev-vdW-DF2": 0.55, "r²SCAN+rVV10": 0.63, "optB88-vdW": 0.57, "RPBE": 0.58}}, "top_above_the_free_molecule_eV": {"covered": {"rev-vdW-DF2": -0.2, "r²SCAN+rVV10": -0.3, "optB88-vdW": -0.22, "RPBE": 0.34, "range": "0.64 eV, 242% of their mean size (0.10 eV without RPBE)", "signs": "differ, but only by RPBE's"}, "clean": {"rev-vdW-DF2": -0.36, "r²SCAN+rVV10": -0.48, "optB88-vdW": -0.36, "RPBE": 0.31}}, "top_above_the_products_eV": {"covered": {"rev-vdW-DF2": 1.37, "r²SCAN+rVV10": 1.55, "optB88-vdW": 1.38, "RPBE": 1.14, "range": "0.41 eV, 30% of their mean size (0.18 eV without RPBE)"}, "clean": {"rev-vdW-DF2": 1.32, "r²SCAN+rVV10": 1.5, "optB88-vdW": 1.32, "RPBE": 1.27}}, "reaction_energy_eV": {"covered": {"rev-vdW-DF2": -0.48, "r²SCAN+rVV10": -0.55, "optB88-vdW": -0.48, "RPBE": -0.56, "range": "0.08 eV, 15% of their mean size (0.07 eV without RPBE)", "signs": "agree"}, "clean": {"rev-vdW-DF2": -0.77, "r²SCAN+rVV10": -0.87, "optB88-vdW": -0.75, "RPBE": -0.69}}, "rise_of_the_top_from_the_clean_face_eV": {"rev-vdW-DF2": 0.16, "r²SCAN+rVV10": 0.18, "optB88-vdW": 0.15, "RPBE": 0.03, "range": "0.15 eV, 115% of their mean size (0.03 eV without RPBE)", "signs": "too near zero to tell"}, "rates": {"about": "By transition-state theory, at kT/h over the highest in free energy of the top and the two sides, with no tunnelling, diffusion or count of equivalent paths. Where two fragments meet, a constant is per site, and is to be multiplied by both coverages. The adsorbate's atoms vibrate harmonically on a rigid slab, with imaginary modes and those under 50 cm⁻¹ raised to that, which understates the entropy of what is loosely bound. They leave out the layer's own vibrations and the entropy of its arrangements.", "°C": [200, 300, 400], "forward": {"rev-vdW-DF2_zero_point_change_to_the_top_eV": -0.21, "rev-vdW-DF2_prefactor_over_the_top_at_300_°C_per_s": "8.6e+12", "log10_rate_constant_per_s": {"rev-vdW-DF2": [5.7, 7.0, 8.0], "r²SCAN+rVV10": [4.5, 6.1, 7.2], "optB88-vdW": [5.6, 6.9, 7.9], "RPBE": [9.0, 9.7, 10.3], "range": [4.5, 3.6, 3.1], "range_without_RPBE": [1.2, 0.9, 0.8]}}, "backward": {"rev-vdW-DF2_zero_point_change_to_the_top_eV": -0.06, "rev-vdW-DF2_prefactor_over_the_top_at_300_°C_per_s": "1.2e+13", "log10_rate_constant_per_s": {"rev-vdW-DF2": [-1.0, 1.5, 3.3], "r²SCAN+rVV10": [-2.8, 0.0, 2.0], "optB88-vdW": [-1.0, 1.5, 3.2], "RPBE": [1.5, 3.6, 5.0], "range": [4.3, 3.6, 3.0], "range_without_RPBE": [1.8, 1.5, 1.3]}}, "from_the_gas": {"about": "Of an ideal gas that is trapped at every collision, and then either leaves or takes this step, on 15 sites a nm². It assumes a free way to where the path begins, which may be a ready hole in the layer, so the real chance may be orders of magnitude lower.", "collisions_per_site_and_s_at_10_Pa": [14000.0, 13000.0, 12000.0], "log10_chance_per_collision_if_the_way_in_is_free": {"rev-vdW-DF2": [-0.5, -0.9, -1.2], "r²SCAN+rVV10": [-0.1, -0.3, -0.5], "optB88-vdW": [-0.4, -0.8, -1.1], "RPBE": [-6.1, -5.6, -5.2], "range": [6.0, 5.3, 4.7], "range_without_RPBE": [0.4, 0.6, 0.7]}}}, "in_rev-vdW-DF2": {"apart": {"CH3OH*": "O to 1 Ir", "CH3O*": "O to 2 Ir", "H*": "H to 2 Ir"}, "along_the_path": {"before": {"eV_against_the_top_on_the_structures_mesh": -0.46, "parting_O5–H6_Å": 0.98, "bonded": "O to 1 Ir"}, "top": {"eV_against_the_top_on_the_structures_mesh": 0.0, "parting_O5–H6_Å": 1.36, "bonded": "O to 1 Ir; H to 1 Ir"}, "after": {"eV_against_the_top_on_the_structures_mesh": -0.74, "parting_O5–H6_Å": 3.03, "bonded": "O to 1 Ir; H to 1 Ir"}}, "at_the_top": {"bonds_to_the_slab_Å": {"O5–Ir(s)": [2.09], "H6–Ir(s)": [1.79]}, "own_bonds_Å": {"C1–H2": 1.1, "C1–H3": 1.1, "C1–H4": 1.1, "C1–O5": 1.44}, "bader_charge_e": -0.16, "bader_charges_e": {"C1": 0.45, "H2": 0.01, "H3": 0.03, "H4": 0.04, "O5": -0.93, "H6": 0.24}, "work_function_eV": {"the_layer_alone": 4.23, "with_it": 3.99}, "wavenumbers_cm-1": "1167i 72 108 158 208 234 396 742 955 1108 1130 1153 1398 1420 1426 2892 2962 2990", "to_the_nearest_spectators_Å": ["H3–H(l) 2.74", "H4–O(l) 2.79", "H4–H(l) 3.56"], "structure_Å": "C1 0.00 0.00 2.34; H2 0.20 -0.33 3.37; H3 0.86 -0.24 1.69; H4 -0.17 1.09 2.31; O5 -1.19 -0.67 1.88; H6 -0.97 -1.90 1.35; Ir(s) -1.87 -0.25 -0.04; Ir(s) -1.39 -2.89 -0.09; H(l) 2.72 -2.15 2.34; O(l) -1.92 3.19 1.80; H(l) 2.87 2.93 2.29"}}, "notes": ["Some of the clean face's values are from a cell of another width."], "doubts": ["The barrier to getting through the layer from the gas has no estimate here, and may be what limits this step."], "run_times": ["a search for a fragment's layers with the learned potential PET-MAD (260 atoms): 10,130 s on 16 vCPUs (AMD EPYC).", "anneals by molecular dynamics, and relaxations with a learned potential, and not DFT (162 atoms): 131 s on one shared H100.", "relaxations with a learned potential, and not DFT (162 atoms): 2 s on one shared H100.", "rev-vdW-DF2 relaxation of a slab in our DFT code, 5 runs (162 atoms): 926 to 1,729 s each on 16 vCPUs (AMD EPYC, Intel Xeon).", "rev-vdW-DF2 single point on a slab in our DFT code, with a search for lower electronic states, 4 runs (162 to 168 atoms): 196 to 1,807 s each on 16 vCPUs (AMD EPYC, Intel Xeon).", "a search for a fragment's poses with the learned potential PET-MAD (126 atoms): 439 s on 16 vCPUs (AMD EPYC).", "a search for a step's saddles with the learned potential PET-MAD, 2 runs (126 to 168 atoms): 676 to 3,449 s each on 16 vCPUs (AMD EPYC, Intel Xeon).", "a search for a fragment's poses among spectators with the learned potential PET-MAD (168 atoms): 1,504 s on 16 vCPUs (Intel Xeon).", "rev-vdW-DF2 search for a saddle and its ends in our DFT code, with the learned potential PET-MAD choosing the steps (168 atoms): 10,623 s on 16 vCPUs (Intel Xeon).", "r²SCAN+rVV10 single point on a slab in our DFT code, with a search for lower electronic states, 2 runs (162 to 168 atoms): 373 to 520 s each on 16 vCPUs (AMD EPYC, Intel Xeon).", "optB88-vdW single point on a slab in our DFT code, with a search for lower electronic states, 2 runs (162 to 168 atoms): 160 to 290 s each on 16 vCPUs (AMD EPYC, Intel Xeon).", "RPBE single point on a slab in our DFT code, with a search for lower electronic states, 2 runs (162 to 168 atoms): 88 s each on 16 vCPUs (AMD EPYC).", "rev-vdW-DF2 force constants of an adsorbate by finite differences in our DFT code (168 atoms): 2,870 s on 16 vCPUs (Intel Xeon)."]}